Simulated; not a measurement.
{"formula": "K6Co2O5", "space_group": "P4_2/mnm", "property": "band gap", "method": {"name": "HSE06, without phonons or spin–orbit coupling", "program": "dft", "known_error": "In our tests on 44 magnetic insulators of 3d metals, HSE06 missed the measured gap, mostly an edge of absorption, by 0.7 eV on average, and was usually too wide."}, "notes": ["Excitations within a partly filled d shell can absorb light far below this gap.", "The remaining notes are on the crystal's structure and ground state.", "r²SCAN+U can choose the wrong magnetic order, or give one to a crystal that really has none."], "structure": {"cell": {"a": 6.545, "c": 11.919}, "sites": [["K", "4d", 0, 0.5, 0.25], ["K", "4e", 0, 0, 0.2182], ["K", "4f", 0.3204, 0.3204, 0], ["Co", "4g", 0.2076, 0.7924, 0], ["O", "2a", 0, 0, 0], ["O", "8j", 0.2094, 0.2094, 0.3617]], "relaxed_in": "r²SCAN+U (U = 2.3 eV on Co)", "starting_structure": "a measured one from the Crystallography Open Database"}, "values": {"band_gap_eV": 2.83, "gap_type": "indirect, but nearly direct", "valence_top_at": "X", "conduction_bottom_at": "Γ", "least_direct_gap_eV": 2.84, "least_direct_gap_at": "Γ", "sizes_of_the_largest_moments_within_atomic_spheres_μB": {"Co": 2.39, "O": 0.16}}, "ground_state": {"method": "r²SCAN+U", "program": "dft", "energy_above_hull_meV_per_atom": 0, "band_gap_eV": 2.02, "magnetic_order": "antiferromagnetic"}, "run_times": {"this_property": ["HSE06 single point with band energies (26 atoms, 18 k-points, bands at 6 k-points, spin-polarised): 68 s on 16 vCPUs (AMD EPYC)."]}}